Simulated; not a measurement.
{"step": "CCHO* → CCO* + H*", "face": "Ru(10-15)", "about": "Part of a network of reactions for the thermal atomic layer deposition of Ru on itself. The slab was cut from the crystal at rev-vdW-DF2's lattice (a = 2.711, c = 4.276 Å), and is 7.2 Å thick, with its lowest 50% of atoms held. It has narrow (0001) terraces, between steps of both close-packed sorts. In rev-vdW-DF2's tests of this slab with Cl, CO and an adatom, a finer k-mesh than the energies' moved an energy of adsorption by up to 0.01 eV (0.6%), a wider cell (where the site was the same) by 0.01 eV (0.6%), and more held layers by 0.13 eV (7.0%), where the percentages are of those energies' mean size.", "method": "Plane-wave PAW DFT in our DFT code. rev-vdW-DF2 made the structures and vibrations, from starts that learned potentials proposed, and r²SCAN+rVV10, optB88-vdW and RPBE are single points on those structures. optB88-vdW is close kin to rev-vdW-DF2, so their agreement shows little, and RPBE has no dispersion, so it binds large fragments too weakly. A star marks what is adsorbed. Each fragment is alone in its cell on a clean face, where a film that grows is crowded and rough. Energies are electronic, with no zero-point energy unless they say so. The slab is Ru80, with its lowest 40 atoms held, in a cell of 1.35 nm² by 22.5 Å, with a dipole correction. Its k-mesh is 2×2 shifted for structures and 3×3 for energies, which are extrapolated from a Gaussian smearing of 0.2 eV. Each energy had a search for lower electronic states. rev-vdW-DF2's also tested for a magnet, and the other methods have spin only where it found one. Wavenumbers are with the slab held still, so by the reduced mass the stretch of a bond to one of its atoms is too low, by up to about half where that atom is much the lighter. Reactants and products are each at their lowest found, and apart, from runs that aren't among those timed here. Atoms count as bonded within 1.22 times the sum of their covalent radii plus 0.1 Å, and hollows of different stacking aren't told apart.", "search": "The learned potential PET-MAD began 18 scans and 40 guesses with the bonds half made, and refined the lowest, which it also tried at 24 other places. Another learned potential climbed from 32 copies of the lowest tops. DFT tried 1 of the lowest paths, and a lower one may exist. Moves between sites and conformers are taken to be faster than the step. One calculator jumped between all these structures, which is the likely cause of any warning on its trajectory's energy.", "known_errors": ["Against 15 barriers of small molecules on Ru, Rh, Ir and NiAl, derived from measurements (three are those of functionals that match molecular beams, one of them RPBE), the mean absolute error was 0.41 eV (46% of the mean size) in rev-vdW-DF2, 0.50 (55%) in r²SCAN+rVV10, 0.35 (39%) in optB88-vdW and 0.16 (18%) in RPBE. On average rev-vdW-DF2 put the 7 from the gas 0.56 eV (77%) too low, the 5 splittings on the surface 0.29 eV (31%) too low and the 3 recombinations 0.28 eV (22%) too high. In rev-vdW-DF2, 29 differences between them of over 0.2 eV (0.87 on average) were 58% off, and 86% had the right sign. So rev-vdW-DF2 missed our pass mark (0.2 eV and 25%, with differences under 50% off and 85% right in sign). RPBE met it. Trends between faces are barely tested. No measured case had a halogen, a precursor or a large ligand, or was on Mo or a silicide.", "A random 162 steps were searched again on PET-MAD alone, about three times as hard and from another seed. In rev-vdW-DF2 its top was over 0.1 eV lower (about 14% of a typical barrier) in 24, and that much higher in 11. Only 10 of the lower ones were converged saddles that lead to the products, and those were at most 0.5 eV lower.", "As a test of the program alone, VASP made r²SCAN+rVV10 single points on the same structures for 1099 steps of smaller fragments without spin. Its barriers differed from our DFT code's by a mean 0.004 eV (0.6% of their mean size), and by at most 0.03."], "outcome": "The top is a saddle that was converged on DFT's forces, with a negative curvature along its mode. DFT relaxations from its two sides gave the structures before and after it. Those could stop at 0.05 eV/Å, so either may be a shelf and no true minimum.", "top_above_the_reactants_eV": {"rev-vdW-DF2": 0.79, "r²SCAN+rVV10": 0.84, "optB88-vdW": 0.85, "RPBE": 0.73, "range": "0.12 eV, 15% of their mean size (0.06 eV without RPBE)"}, "reaction_energy_eV": {"rev-vdW-DF2": 0.09, "r²SCAN+rVV10": 0.08, "optB88-vdW": 0.14, "RPBE": 0.01, "range": "0.13 eV, of values near zero (0.06 eV without RPBE)", "signs": "too near zero to tell"}, "rates": {"about": "By transition-state theory, at kT/h over the highest in free energy of the top and the two sides, with no tunnelling, diffusion or count of equivalent paths. Where two fragments meet, a constant is per site, and is to be multiplied by both coverages. The adsorbate's atoms vibrate harmonically on a rigid slab, with imaginary modes and those under 50 cm⁻¹ raised to that, which understates the entropy of what is loosely bound.", "°C": [200, 300, 400], "forward": {"rev-vdW-DF2_zero_point_change_to_the_top_eV": -0.17, "rev-vdW-DF2_prefactor_over_the_top_at_300_°C_per_s": "1.1e+13", "log10_rate_constant_per_s": {"rev-vdW-DF2": [6.3, 7.6, 8.4], "r²SCAN+rVV10": [5.8, 7.1, 8.1], "optB88-vdW": [5.8, 7.1, 8.0], "RPBE": [7.0, 8.2, 8.9], "range": [1.2, 1.1, 0.9], "range_without_RPBE": [0.5, 0.5, 0.4]}}, "backward": {"rev-vdW-DF2_zero_point_change_to_the_top_eV": -0.01, "rev-vdW-DF2_prefactor_over_the_top_at_300_°C_per_s": "5.7e+12", "log10_rate_constant_per_s": {"rev-vdW-DF2": [5.4, 6.7, 7.6], "r²SCAN+rVV10": [4.7, 6.1, 7.1], "optB88-vdW": [5.3, 6.6, 7.6], "RPBE": [5.2, 6.5, 7.5], "range": [0.7, 0.6, 0.5], "range_without_RPBE": [0.7, 0.6, 0.5]}}}, "in_rev-vdW-DF2": {"apart": {"CCHO*": "C to 3 Ru; C to 1 Ru; O to 2 Ru", "CCO*": "C to 3 Ru; C to 2 Ru; O to 1 Ru", "H*": "H to 2 Ru"}, "along_the_path": {"before": {"eV_against_the_top_on_the_structures_mesh": -0.8, "parting_C2–H3_Å": 1.1, "bonded": "C to 3 Ru; C to 1 Ru; O to 2 Ru"}, "top": {"eV_against_the_top_on_the_structures_mesh": 0.0, "parting_C2–H3_Å": 1.59, "bonded": "C to 3 Ru; C to 2 Ru; H to 1 Ru; O to 1 Ru"}, "after": {"eV_against_the_top_on_the_structures_mesh": -0.68, "parting_C2–H3_Å": 2.94, "bonded": "C to 3 Ru; C to 2 Ru; H to 2 Ru; O to 1 Ru"}}, "at_the_top": {"bonds_to_the_slab_Å": {"C1–Ru(s)": [2.01, 2.04, 2.06], "C2–Ru(s)": [2.16, 2.21], "H3–Ru(s)": [1.7], "O4–Ru(s)": [2.11]}, "own_bonds_Å": {"C1–C2": 1.45, "C2–O4": 1.29}, "bader_charge_e": -1.03, "bader_charges_e": {"C1": -0.49, "C2": 0.55, "H3": -0.08, "O4": -1.01}, "work_function_eV": {"clean": 4.87, "with_it": 5.11}, "d_band_centre_of_the_bonded_atoms_when_clean_eV": -1.45, "largest_move_of_a_slab_atom_Å": 0.14, "wavenumbers_cm-1": "799i 176 273 290 385 436 526 604 653 989 1287 1678", "structure_Å": "C1 0.00 0.00 -0.06; C2 1.17 0.08 0.78; H3 1.40 1.58 1.27; O4 1.63 -0.77 1.64; Ru(s) 0.19 1.42 -1.52; Ru(s) 0.50 -1.40 -1.49; Ru(s) -1.92 -0.24 -0.63; Ru(s) 2.43 1.61 -0.07; Ru(s) 2.81 -1.13 -0.07"}}, "run_times": ["a search for a fragment's poses with the learned potential PET-MAD (84 atoms): 730 s on 16 vCPUs (Intel Xeon).", "a search for a step's saddles with the learned potential PET-MAD (84 atoms): 650 s on 16 vCPUs (AMD EPYC).", "rev-vdW-DF2 search for a saddle and its ends in our DFT code, with the learned potential PET-MAD choosing the steps (84 atoms): 1,940 s on 16 vCPUs (Intel Xeon).", "rev-vdW-DF2 relaxation of a slab in our DFT code (80 atoms): 45 s on 16 vCPUs (AMD EPYC).", "rev-vdW-DF2 single point on a slab in our DFT code, with a search for lower electronic states, 3 runs (80 to 84 atoms): 29 to 456 s each on 16 vCPUs (AMD EPYC).", "r²SCAN+rVV10 single point on a slab in our DFT code, with a search for lower electronic states, 2 runs (80 to 84 atoms): 156 to 259 s each on 16 vCPUs (AMD EPYC).", "optB88-vdW single point on a slab in our DFT code, with a search for lower electronic states, 2 runs (80 to 84 atoms): 54 to 79 s each on 16 vCPUs (AMD EPYC, Intel Xeon).", "RPBE single point on a slab in our DFT code, with a search for lower electronic states, 2 runs (80 to 84 atoms): 37 to 60 s each on 16 vCPUs (AMD EPYC).", "searches for saddles and their ends with a learned potential, and not DFT (84 atoms): 42 s on one shared H100.", "rev-vdW-DF2 force constants of an adsorbate by finite differences in our DFT code (84 atoms): 838 s on 16 vCPUs (AMD EPYC)."]}